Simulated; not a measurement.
{"material": "amorphous Sb₃₉As₂₂Te₃₉", "family": "selector and phase-change alloys", "design": {"base": "Te", "second": "As", "second_percent": 22, "third": "Sb", "third_percent": 39, "fourth": null, "fourth_percent": 0}, "nominal_atomic_percent": {"As": 22.0, "Sb": 39.0, "Te": 39.0}, "method": "One cell of this glass, which learned potentials quenched from the melt and DFT then relaxed. One cell's values scatter about the glass's. The melts were cooled under a load, which was chosen to bring six trial glasses near their measured densities. So fast a quench leaves more disorder than a real glass has, and the composition may really crystallise or unmix. The cells were relaxed in r²SCAN+rVV10 at one k-point, without spin, first by VASP and then more tightly by our DFT code, which moved this cell's atoms by up to 0.90 Å. The density, the neighbours, the spectrum and HSE06's levels are our DFT code's, of the cells as it left them. The moduli, the formation energy and any dielectric constant are VASP's, of the cells as VASP had left them. A cell counts as relaxed if no force is over 0.15 eV/Å. A learned potential proposes how the ions follow a strain or a field, and directions in which it slides are pinned. That can leave one cell's modulus a fifth too high. The moduli are Voigt's averages, an upper bound. Neighbours are counted within 0.4 Å of the sum of their covalent radii but not across four-membered rings, and their means are over the atoms. The mean bond length averages each kind of bond's median. The formation energy is from the elements' crystals and molecules, whose runs had their own cutoff and k-meshes, with no correction. The electrons' responses are plain r²SCAN's. The spectrum is our DFT code's, of independent electrons on a 2×2×2 mesh, with the empty bands raised by HSE06's shift. Tauc's line is fitted where α is 100,000 to 400,000 per cm. The index is at 1550 nm, from that spectrum alone. The index leaves out the defects' absorption, below the Tauc gap or under 0.25 eV in r²SCAN. A nearly gapless cell's index can be a fifth from the others'. In plain r²SCAN this cell's gap is 0.69 eV at Γ, but 0.45 eV on the spectrum's mesh, so a gap at Γ overstates its band gap.", "check_against_measurements": {"summary": "Against measurements on chalcogenide films and glasses, this method's mean error, and its root-mean-square error in a change, were: density 3% low and 4% (32 cases, and 1 with no value); Young's modulus 14% low and 20% (32 cases); index 7% high and 11% (18 cases); dielectric constant κ 4% high and 24% (8 cases, and 2 with no value); Tauc gap 22% low and 29% (27 cases). Over amorphous materials of all sorts, they were 1% high and 2% for 50 bond lengths, and 1% high and 13% for 53 coordination numbers. Between like materials the Tauc gap did no better than predicting no change. There were too few cases to judge dielectric constant κ. No formation energy or thermal conductivity was compared. The check didn't have our DFT code's relaxation, spectra and levels, so the errors with those are untested.", "properties": {"density": {"bar": "met", "least_change_taken_as_resolved": "10%"}, "Young's modulus": {"bar": "missed, with an error in a change of 20%, against a bar of 13% and 44% for predicting no change", "least_change_taken_as_resolved": "22%"}, "refractive index": {"bar": "missed, with an error in a change of 11%, against a bar of 3.5% and 22% for predicting no change", "least_change_taken_as_resolved": "13%"}, "mean bond length": {"bar": "missed, with an error in a change of 2.7% among films, against a bar of 2% and 22% for predicting no change", "least_change_taken_as_resolved": "4%"}, "mean coordination number": {"bar": "missed, with an error in a change of 13% (15% among films), against a bar of 10% and 69% for predicting no change", "least_change_taken_as_resolved": "17%"}}, "failed": {"Tauc gap, between like materials": "an error in a change of 29%, against a bar of 9% and 24% for predicting no change"}}, "atoms_in_the_cell": {"As": 22, "Sb": 40, "Te": 40}, "density_g_per_cm3": 5.735, "youngs_modulus_gpa": null, "mean_coordination": 2.804, "mean_bond_length_angstrom": 2.799, "formation_energy_ev_per_atom": 0.053, "refractive_index": 4.984, "tauc_gap_ev": 0.681, "bulk_modulus_gpa": null, "shear_modulus_gpa": null, "hse06_gap_between_levels_at_gamma_ev": 0.922, "failures": ["It gave no response to a field. As VASP had left it, its Born charges missed their sum rule by over 0.1 e an atom, as a stalled run's can, and it is left out."], "structure_from_the_learned_potential": {"cubic_cell_side_angstrom": 14.716, "positions_angstrom": {"As": [[9.551, 4.519, 9.097], [6.907, 11.905, 14.637], [6.009, 4.186, 2.003], [1.981, 10.034, 3.343], [5.073, 4.189, 14.431], [10.36, 6.285, 3.253], [13.44, 5.937, 3.994], [5.26, 12.2, 1.715], [8.761, 11.018, 1.176], [14.675, 9.463, 2.086], [6.836, 9.588, 13.8], [4.095, 2.925, 2.979], [4.709, 9.957, 12.636], [14.072, 10.043, 9.955], [0.566, 7.539, 0.684], [11.926, 9.151, 10.939], [5.273, 0.755, 3.195], [12.683, 4.807, 9.852], [1.952, 7.254, 6.039], [8.16, 10.572, 11.807], [3.022, 2.791, 14.537], [6.024, 11.596, 9.043]], "Sb": [[7.39, 1.88, 1.777], [8.513, 6.429, 1.288], [13.577, 8.585, 4.407], [9.113, 6.098, 5.608], [6.313, 8.986, 7.524], [8.184, 13.045, 8.356], [4.315, 12.932, 7.52], [13.548, 2.493, 8.768], [0.326, 5.974, 10.274], [3.514, 7.902, 3.822], [11.117, 11.982, 5.011], [9.633, 2.635, 11.098], [2.143, 1.323, 6.264], [6.665, 2.163, 7.967], [2.99, 10.98, 1.055], [3.013, 13.564, 4.794], [7.597, 9.242, 2.976], [0.03, 7.971, 8.229], [1.352, 13.994, 10.002], [9.511, 2.462, 7.32], [10.762, 9.342, 8.457], [10.795, 11.468, 11.87], [12.969, 0.986, 4.754], [5.73, 12.231, 11.583], [1.092, 4.951, 4.863], [3.649, 1.516, 12.21], [3.739, 6.54, 14.215], [4.304, 14.595, 0.905], [12.728, 0.643, 12.354], [14.059, 2.677, 1.027], [10.069, 6.458, 11.833], [0.724, 12.074, 5.973], [5.27, 7.555, 11.556], [3.856, 5.926, 7.348], [1.769, 4.734, 13.059], [13.75, 8.585, 13.34], [6.695, 11.655, 4.34], [14.412, 11.338, 13.959], [2.032, 4.136, 8.81], [11.57, 14.106, 1.159]], "Te": [[2.035, 11.393, 8.584], [10.107, 0.147, 13.463], [11.657, 11.324, 0.01], [9.062, 13.07, 2.763], [4.485, 10.341, 5.78], [5.322, 8.548, 1.443], [6.519, 7.104, 5.197], [10.924, 8.845, 3.341], [2.958, 13.321, 12.396], [14.264, 14.658, 0.002], [10.362, 14.649, 5.561], [11.333, 0.825, 9.511], [4.388, 3.263, 5.578], [11.591, 2.344, 2.413], [0.869, 2.047, 3.29], [12.105, 4.131, 12.337], [6.981, 5.036, 9.272], [6.591, 0.918, 13.956], [3.803, 4.457, 11.018], [6.781, 14.413, 6.282], [3.738, 8.19, 9.218], [8.46, 3.5, 4.855], [9.393, 3.939, 0.169], [2.458, 5.689, 2.392], [8.499, 10.682, 6.458], [1.248, 9.181, 11.702], [14.37, 14.382, 7.262], [10.276, 7.892, 14.248], [1.761, 13.461, 2.16], [13.423, 12.664, 3.483], [3.622, 0.803, 8.76], [12.581, 3.475, 6.285], [12.343, 11.548, 7.73], [12.214, 7.171, 7.274], [7.874, 4.761, 12.607], [0.849, 1.889, 11.478], [13.343, 5.907, 1.394], [8.018, 8.379, 10.41], [13.662, 12.712, 11.428], [7.338, 0.753, 10.322]]}}, "structure_relaxed_by_dft": {"cubic_cell_side_angstrom": 14.986, "positions_angstrom": {"As": [[9.603, 4.432, 9.083], [6.799, 12.207, 14.884], [6.136, 3.9, 1.965], [2.13, 10.083, 3.217], [5.16, 4.089, 14.69], [10.471, 6.424, 3.167], [13.358, 6.072, 4.181], [5.1, 12.085, 1.721], [8.79, 11.375, 1.003], [14.94, 9.44, 2.285], [6.966, 9.935, 13.855], [4.293, 2.567, 2.961], [4.85, 10.257, 12.587], [14.406, 10.27, 10.262], [0.557, 7.569, 0.783], [12.303, 9.45, 11.248], [5.565, 0.441, 2.995], [12.918, 5.004, 9.926], [1.895, 7.067, 5.956], [8.411, 10.925, 12.016], [3.176, 2.566, 14.683], [6.262, 11.726, 9.086]], "Sb": [[7.489, 1.599, 1.504], [8.713, 6.568, 1.118], [13.544, 8.693, 4.755], [9.243, 6.155, 5.533], [6.481, 9.174, 7.398], [8.342, 13.25, 8.24], [4.458, 13.033, 7.657], [13.879, 2.634, 9.073], [0.237, 6.247, 10.481], [3.468, 7.822, 3.907], [11.558, 12.111, 5.107], [9.686, 2.649, 11.161], [2.358, 1.425, 6.412], [6.533, 2.316, 8.108], [3.37, 10.276, 0.828], [3.055, 13.899, 5.002], [7.713, 9.595, 2.768], [0.105, 8.329, 8.519], [1.454, 14.367, 10.181], [9.34, 2.39, 7.306], [11.138, 9.789, 8.775], [11.509, 11.909, 12.451], [13.039, 1.036, 4.975], [6.188, 12.401, 11.607], [0.299, 4.932, 5.672], [4.302, 1.417, 12.539], [3.568, 6.218, 14.898], [4.096, 14.453, 1.011], [12.997, 0.752, 12.657], [14.346, 2.935, 1.311], [10.19, 6.607, 11.988], [0.748, 12.412, 6.086], [5.462, 7.951, 11.388], [3.819, 5.947, 7.42], [1.776, 4.453, 13.343], [14.242, 8.859, 13.754], [6.852, 11.931, 4.29], [14.819, 11.241, 0.246], [1.958, 4.408, 9.083], [11.852, 14.513, 1.245]], "Te": [[2.094, 11.746, 8.76], [10.349, 14.895, 13.862], [12.011, 11.543, 0.329], [9.256, 13.218, 2.803], [4.576, 10.553, 5.774], [5.518, 8.461, 1.261], [6.661, 7.212, 5.173], [10.952, 8.975, 3.553], [3.022, 13.834, 12.535], [14.542, 0.243, 0.221], [10.58, 14.681, 5.72], [11.708, 0.945, 9.861], [4.631, 3.158, 5.514], [11.771, 2.522, 2.357], [0.729, 2.681, 3.878], [12.28, 4.536, 12.428], [7.075, 5.049, 9.22], [6.832, 0.952, 13.813], [3.718, 4.69, 11.294], [6.851, 14.692, 6.33], [3.914, 8.406, 9.043], [8.625, 3.543, 4.811], [9.484, 4.06, 0.031], [2.634, 5.531, 2.473], [8.693, 10.939, 6.365], [1.331, 9.567, 12.011], [14.678, 14.792, 7.274], [10.394, 8.086, 14.361], [1.738, 14.358, 2.574], [13.861, 12.824, 3.624], [3.689, 0.753, 8.944], [12.323, 3.342, 6.502], [12.646, 11.948, 7.888], [12.536, 7.585, 7.512], [7.974, 4.973, 12.805], [0.559, 1.967, 11.52], [13.451, 6.149, 1.542], [8.052, 8.811, 10.523], [14.048, 13.122, 12.112], [7.546, 0.792, 10.322]]}}, "structure_as_vasp_had_left_it": {"cubic_cell_side_angstrom": 14.944, "positions_angstrom": {"As": [[9.593, 4.565, 9.164], [7.024, 12.153, 14.899], [6.158, 3.944, 2.074], [2.076, 10.129, 3.182], [5.238, 3.874, 14.713], [10.474, 6.444, 3.245], [13.458, 6.069, 4.023], [5.219, 12.233, 1.671], [8.87, 11.209, 1.216], [14.916, 9.55, 2.025], [7.061, 9.881, 13.892], [4.273, 2.645, 3.029], [4.941, 10.295, 12.693], [14.25, 10.187, 10.11], [0.644, 7.599, 0.668], [12.102, 9.278, 11.034], [5.463, 0.488, 3.11], [12.846, 5.016, 9.899], [1.902, 7.034, 5.984], [8.368, 10.961, 12.01], [3.091, 2.569, 14.715], [6.166, 11.883, 9.273]], "Sb": [[7.61, 1.652, 1.903], [8.678, 6.559, 1.219], [13.783, 8.696, 4.407], [9.284, 6.315, 5.652], [6.435, 9.186, 7.467], [8.231, 13.479, 8.522], [4.435, 13.085, 7.646], [13.688, 2.666, 8.84], [0.268, 6.148, 10.484], [3.464, 7.889, 3.914], [11.294, 12.141, 5.018], [9.754, 2.744, 11.254], [2.202, 1.384, 6.332], [6.458, 2.396, 8.263], [3.433, 10.428, 0.853], [2.925, 13.772, 4.956], [7.655, 9.604, 3.029], [0.233, 8.215, 8.48], [1.326, 14.18, 9.985], [9.268, 2.473, 7.475], [11.067, 9.388, 8.482], [11.065, 11.706, 11.932], [13.038, 0.925, 4.828], [5.904, 12.688, 11.779], [0.363, 4.889, 5.6], [3.682, 1.591, 12.26], [3.824, 6.165, 14.875], [4.278, 14.618, 0.854], [13.051, 0.538, 12.581], [14.347, 2.766, 1.181], [10.136, 6.599, 12.03], [0.593, 12.291, 6.013], [5.527, 8.001, 11.437], [3.848, 5.875, 7.401], [1.823, 4.591, 13.432], [14.126, 8.497, 13.472], [6.75, 11.995, 4.399], [14.639, 11.225, 14.299], [2.007, 4.294, 9.095], [11.818, 14.312, 1.07]], "Te": [[2.064, 11.634, 8.708], [10.387, 0.134, 13.616], [11.835, 11.493, 14.785], [9.276, 13.23, 2.846], [4.533, 10.548, 5.816], [5.515, 8.563, 1.413], [6.596, 7.132, 5.374], [11.076, 9.001, 3.438], [3.108, 13.649, 12.333], [14.541, 14.941, 0.152], [10.552, 14.76, 5.782], [11.612, 0.962, 9.801], [4.559, 3.16, 5.612], [11.805, 2.306, 2.351], [0.749, 2.607, 3.74], [12.224, 4.356, 12.379], [7.074, 5.19, 9.46], [6.799, 0.82, 14.324], [3.75, 4.761, 11.311], [6.783, 14.837, 6.48], [3.955, 8.375, 9.084], [8.701, 3.679, 4.959], [9.413, 4.036, 0.162], [2.705, 5.578, 2.456], [8.596, 11.137, 6.514], [1.307, 9.465, 11.855], [14.583, 14.651, 7.316], [10.437, 8.017, 14.429], [1.818, 14.112, 2.432], [13.692, 12.899, 3.582], [3.574, 0.752, 8.842], [12.322, 3.335, 6.426], [12.404, 11.748, 7.892], [12.755, 7.349, 7.32], [7.922, 4.918, 12.829], [0.907, 1.924, 11.675], [13.605, 6.004, 1.409], [8.161, 8.793, 10.57], [13.979, 12.871, 11.757], [7.371, 0.837, 10.512]]}}, "notes_on_the_results": {"why_null": "Values of youngs_modulus_gpa, bulk_modulus_gpa and shear_modulus_gpa that aren't known to be sound are left out."}, "run_times": ["melt and quench on a learned NEP in LAMMPS, and an anneal on PET-MAD-S 1.6, 6 runs (98 to 102 atoms): 702 to 991 s each on 4 vCPUs (Intel Xeon).", "r²SCAN+rVV10 relaxation in our DFT code, 6 runs (98 to 102 atoms): 62 to 469 s each on 8 vCPUs (AMD EPYC, Intel Xeon).", "r²SCAN optical spectrum and HSE06 levels in our DFT code, 6 runs (98 to 102 atoms): 111 to 145 s each on 16 vCPUs (AMD EPYC)."]}